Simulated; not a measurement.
{"formula": "BaH2", "space_group": "P6_3/mmc", "property": "electric field gradients and quadrupole couplings", "method": {"name": "r²SCAN", "program": "dft", "known_error": "In our tests on 74 crystals, 83 quadrupole couplings of various elements lay typically 10% from the measured ones, and within 25% four times in five, though small ones can be far off."}, "notes": ["The gradients are for atoms at rest. Vzz is the tensor's principal value of largest size. A coupling is the size of eQVzz/h, for the isotope's tabulated quadrupole moment Q (Stone, IAEA, INDC(NDS)-0833, 2021). A site's number counts its element's sites in the structure's order.", "Our tests had no ²H.", "The remaining notes are on the crystal's structure and ground state.", "The gap in r²SCAN is typically 20 to 30% too narrow, by our tests."], "values": {"sites": {"Ba": {"Vzz_1e21_V_per_m2": 15.2, "asymmetry": 0.0, "Vzz_axis": "along c", "isotope": "137Ba", "quadrupole_coupling_size_MHz": 86.9, "highest_NQR_line_MHz": 43.5}, "H1": {"Vzz_1e21_V_per_m2": -0.049, "asymmetry": 0.0, "isotope": "2H", "quadrupole_coupling_size_MHz": 0.0034, "highest_NQR_line_MHz": 0.0026}, "H2": {"Vzz_1e21_V_per_m2": -0.129, "asymmetry": 0.0, "isotope": "2H", "quadrupole_coupling_size_MHz": 0.0089, "highest_NQR_line_MHz": 0.0067}}}, "structure": {"cell": {"a": 4.439, "c": 5.995}, "sites": [["Ba", "2c", "1/3", "2/3", 0.25], ["H", "2a", 0, 0, 0], ["H", "2d", "1/3", "2/3", 0.75]], "relaxed_in": "r²SCAN", "starting_structure": "a calculated one from the Materials Cloud three-dimensional crystals database, as copied in the data set Massive Atomic Diversity"}, "ground_state": {"method": "r²SCAN", "program": "dft", "energy_above_hull_meV_per_atom": 20, "magnetic_order": "none"}, "notes_on_the_results": {"notes": ["The remaining notes are on the crystal's structure and ground state.", "The crystal lies 20 meV per atom above another structure of this formula, a measured one (COD 8103886) in space group Pnma."]}, "run_times": {"this_property": ["r²SCAN single point with electric field gradients (6 atoms, 567 k-points): 5 s on 4 vCPUs (AMD EPYC)."]}}